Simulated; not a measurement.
{"formula": "Rb2MnTe2", "space_group": "Ibam", "property": "surface energy and band edges", "of": {"face": "(1 3 0)", "termination": "Rb, with half a plane of Te at 1.04 Å and RbTe at 2.65 Å beneath it as cut"}, "method": {"name": "r²SCAN+rVV10 on a slab, with HSE06 for the band edges that are marked so", "program": "dft", "known_error": "Magnets with a gap are untested, and on ten faces of other crystals ionisation energies were on average 0.8 eV too low in r²SCAN and 0.4 eV off in HSE06, and up to 1.7 and 1.1 too low."}, "notes": ["The slab was started in the crystal's magnetic order, and no other was tried at the face.", "The band edges are the crystal's own, and leave out the face's states in the gap.", "The moments are sizes, for each element's outermost atoms, however deep those lie. Each is within a sphere whose radius is about 0.4 of its atom's shortest bond, so a change in that bond at the face changes the value by that alone.", "The cut isn't flat, but goes round some atoms.", "The cut breaks 10.6 Rb–Te (3.67 to 3.71 Å) bonds per nm², for the two new faces together.", "The slab's atoms weren't shaken in DFT, so any distortion that orders the orbitals at the face may have been missed. In our tests with a U on six faces whose ions have a choice of orbitals, shaking lowered two surface energies, by 12 and 23%.", "The slab is bare and stoichiometric. A learned potential (PET-OMat) chose its cut and starting positions, from which r²SCAN+rVV10 relaxed it, with its middle held. A reconstruction may have been missed.", "The remaining notes are on the crystal's structure and ground state.", "Without a U, the gap in r²SCAN+rVV10 of a compound with moments on an open d shell can be several times too narrow.", "With spin–orbit coupling a gap in r²SCAN+rVV10 is usually too narrow, so it needn't be nearer the real one than the gap without.", "r²SCAN+rVV10 can choose the wrong magnetic order, or give one to a crystal that really has none."], "caution": "Some of these results are doubtful; see the notes after them.", "values": {"surface_energy_J_per_m2": 0.27, "ionisation_energy_eV": 3.4, "electron_affinity_eV": 0.76, "ionisation_energy_hse06_eV": 3.8, "electron_affinity_hse06_eV": 0.64, "gap_at_face_eV": 2.52, "empty_surface_states_below_conduction_bottom_eV": 0.12, "tensile_surface_stress_averaged_over_directions_N_per_m": 0.1, "outer_atoms_move_out_from_slab_middle_A": {"Rb": -0.07}, "moment_within_spheres_of_topmost_atoms_μB": {"Mn": 4.3}, "their_moment_within_spheres_in_the_crystal_μB": {"Mn": 4.31}}, "structure": {"cell": {"a": 7.63, "b": 14.612, "c": 6.951}, "sites": [["Rb", "8j", 0.173, 0.3558, 0], ["Mn", "4a", 0, 0, 0.25], ["Te", "8j", 0.1921, 0.105, 0]], "relaxed_in": "r²SCAN+rVV10", "starting_structure": "a measured one from the Crystallography Open Database", "slab": {"atoms": 50, "thickness_A": 20.5, "surface_cell": {"a": 6.95, "b": 14.02, "gamma": 75.6}}}, "ground_state": {"method": "r²SCAN+rVV10", "program": "dft", "energy_above_hull_meV_per_atom": 0, "magnetic_order": "antiferromagnetic"}, "notes_on_the_results": {"notes": ["The lowest of the face's empty states lies only 0.88 eV under the vacuum level, and so may reach well outside the face.", "The values leave out spin–orbit coupling, which takes the crystal's gap from 2.65 to 2.49 eV, and can move both band edges."]}, "run_times": {"this_property": ["The learned potential PET-OMat, first guess at the structure, which DFT may not use (10 atoms): 12 s on 4 vCPUs (AMD EPYC).", "The learned potential PET-OMat, screening and relaxations of candidate slabs, 3 runs (at most 96 atoms): from 45 s (1 face) to 2.8 min (13 faces) on 16 vCPUs, summing to 5.7 min.", "r²SCAN+rVV10 relaxation in a fixed cell, 6 runs (9 k-points, spin-polarised, cell with vacuum): from 23 s (20 atoms, 4 steps) to 2.1 min (50 atoms, 4 steps) on 16 vCPUs (AMD EPYC), summing to 5.5 min.", "r²SCAN+rVV10 single point, 7 runs (spin-polarised, cell with vacuum): from 15 s (20 atoms, 9 k-points) to 71 s (50 atoms, 9 k-points) on 16 vCPUs (AMD EPYC), summing to 4.1 min.", "r²SCAN+rVV10 single point, 5 runs (spin-polarised): from 23 s (10 atoms, 36 k-points) to 33 s (10 atoms, 54 k-points) on 4 vCPUs (AMD EPYC), summing to 2.5 min.", "r²SCAN+rVV10 single point with band energies, 3 runs (9 k-points, spin-polarised, cell with vacuum): from 56 s (30 atoms, bands at 16 k-points) to 4.2 min (50 atoms, bands at 15 k-points) on 16 vCPUs (AMD EPYC), summing to 6.4 min.", "r²SCAN+rVV10 single point with band energies (10 atoms, 16 k-points, bands at 1 k-point, spin-polarised): 20 s on 4 vCPUs (AMD EPYC).", "HSE06 single point with band energies (10 atoms, 16 k-points, bands at 2 k-points, spin-polarised): 34 s on 16 vCPUs (AMD EPYC).", "HSE06 single point, 3 runs (spin-polarised, cell with vacuum): from 66 s (20 atoms, 4 k-points) to 88 s (30 atoms, 2 k-points) on 16 vCPUs (AMD EPYC), summing to 3.9 min.", "Together these used 7.2 vCPU-hours.", "These runs were for 3 cuts of its faces together."]}}